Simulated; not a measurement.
{"formula": "Cs2SnSb2S6", "space_group": "P-3", "property": "Mössbauer parameters", "of": {"nucleus": "119Sn"}, "method": {"name": "r²SCAN+rVV10", "program": "dft", "known_error": "In our tests its isomer shifts missed 27 measured ones by 0.12 mm/s on average, and its splittings were typically a quarter off, and too large for tin(II)."}, "notes": ["The parameters are for atoms at rest. Velocities are for the γ ray of 23.87 keV. The splitting has the sign of eQVzz, for the excited level's tabulated quadrupole moment Q of −132 mb (Stone, IAEA, INDC(NDS)-0833, 2021).", "The isomer shift is against CaSnO₃ or SnO₂, from the density at the nucleus by a straight line that is fitted to the measured shifts of 27 sites. How well it ranks similar crystals hasn't been tested.", "Spin–orbit coupling is left out, which can move the gradients at and beside Sn and Sb. In our tests it moved some heavy elements' by next to nothing, and Bi's in Bi₂Se₃ by over half.", "The remaining notes are on the crystal's structure and ground state.", "The gap in r²SCAN+rVV10 is typically 20 to 30% too narrow, by our tests."], "values": {"sites": {"Sn": {"isomer_shift_mm_per_s": 1.17, "quadrupole_splitting_mm_per_s": 0.11, "Vzz_1e21_V_per_m2": -1.28, "asymmetry": 0, "Vzz_axis": "along c"}}}, "structure": {"cell": {"a": 6.945, "c": 7.915}, "sites": [["Cs", "2d", "1/3", "2/3", 0.4212], ["Sn", "1a", 0, 0, 0], ["Sb", "2d", "1/3", "2/3", 0.9563], ["S", "6g", 0.116, 0.3271, 0.7937]], "relaxed_in": "r²SCAN+rVV10", "starting_structure": "a calculated one, made by putting other elements into a structure from the Materials Project or the Crystallography Open Database and relaxing it with the learned potential PET-OMat"}, "ground_state": {"method": "r²SCAN+rVV10", "program": "dft", "energy_above_hull_meV_per_atom": 0, "magnetic_order": "none"}, "notes_on_the_results": {"notes": ["By Löwdin's projections, Sn's valence shell holds 1.18 s and 1.97 p electrons, of which the p orbital along the axis of Vzz holds 0.65 electrons, and the two across it 0.66 each on average. These counts move charge from anions to cations, so they compare only between sites with like neighbours, and to about 0.03 electron. In our tests an imbalance of under 0.2 electron followed the gradient poorly. In a few test crystals an s electron was worth about +3.6 mm/s of shift, and a p electron −0.4."]}, "run_times": {"this_property": ["r²SCAN+rVV10 single point with electric field gradients (11 atoms, 135 k-points): 34 s on 4 vCPUs (Intel Xeon).", "r²SCAN+rVV10 single point (11 atoms, 135 k-points): 43 s on 4 vCPUs (Intel Xeon).", "Together these used 5.1 vCPU-minutes."]}}